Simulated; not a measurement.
{"series": "Competing phases: rutile TiO₂ with 1 Sr for Ti in 8 formula units, made neutral, in the lowest arrangement found, stress-free", "what_changes": "what makes it neutral", "about": "These values are gathered from the members' own records, and the series may have further members that aren't given here. A pair of members is compared in the methods that have both. The methods disagree on it if two put it in opposite orders, each by more than any stated margin, and it's otherwise too close to tell if one is within that margin. Signs are counted likewise. A percentage is null where the mean size is within the margin. Agreement between methods doesn't show that they're right.", "quantities": [{"quantity": "the anatase phase's energy over the rutile one's, in meV per formula unit", "methods_and_checks": ["DFT in VASP at 0 K, in small ordered cells, from structures that the learned potential PET-MAD proposed. Each functional has its own relaxations, but for HSE06, which is on the r²SCAN+rVV10 structures. Of the checks against measurements that bear on such cells, r²SCAN+rVV10 passed none and missed 1, as the members' records say. A doped cell is one arrangement in one shape of cell, either of which can decide the sign of a change. Every method here puts undoped anatase, brookite and α-PbO₂-type TiO₂ below rutile, though all three are measured to lie above it."], "members": [{"member": "1 O vacancy", "note": "From some starts the learned potential relaxed the rutile cell into another structure, which it put about 14 meV per formula unit lower, so that cell is probably only metastable. From some starts the learned potential relaxed the anatase cell into another structure, which it put about 16 meV per formula unit lower, so that cell is probably only metastable. The anatase cell may be better seen as another phase, since in r²SCAN+rVV10 1 of its Ti's octahedra has twisted into a trigonal prism. The anatase cell is partly rebuilt, since its framework has 3 bonds that the ideal phase lacks.", "r²SCAN+rVV10": -90.8, "PBEsol": -87.4, "LDA": -92.7, "HSE06": -92.7}, {"member": "2 F for O", "r²SCAN+rVV10": -116.0, "PBEsol": -127.4, "LDA": -130.5, "HSE06": -159.4}, {"member": "2 Ta for Ti", "note": "As the cell repeats, its added Ta and Sr atoms form an endless network of sites under 4.7 Å apart, with the arrangement that is lowest in r²SCAN+rVV10 and the LDA. As the cell repeats, its added Ta and Sr atoms form endless rows of sites under 4.7 Å apart, with the arrangement that is lowest in PBEsol. The rutile cell ends in another form in PBEsol than in r²SCAN+rVV10 and the LDA, so their values are for different structures, in which some distances differ by about 2.0 Å or more, even at one volume. HSE06's energy for the rutile cell isn't for the form that r²SCAN+rVV10 kept, but for another of that functional's relaxed forms, which HSE06 puts 18 meV per formula unit lower.", "r²SCAN+rVV10": -85.6, "PBEsol": -114.6, "LDA": -109.5, "HSE06": -144.0}, {"member": "2 interstitial H", "note": "The rutile cell ends in another form in PBEsol than in the LDA, so their values are for different structures, in which some distances differ by about 0.6 Å or more, even at one volume. The rutile cell is partly rebuilt, since in r²SCAN+rVV10 and PBEsol its framework has 1 bond that the ideal phase lacks.", "r²SCAN+rVV10": -64.0, "PBEsol": -86.4, "LDA": -85.8, "HSE06": -106.6}], "agreement": {"margin": 1.5, "all methods": {"on_each_member's_sign": {"agree": 4, "disagree": 0}, "on_each_pair's_order": {"agree": 4, "disagree": 2}}, "PBEsol against r²SCAN+rVV10": {"on_each_member's_sign": {"agree": 4, "disagree": 0}, "on_each_pair's_order": {"agree": 4, "disagree": 1, "too_close_to_tell": 1}, "mean_difference": -14.9, "mean_absolute_difference_as_percent_of_the_mean_size": 18.6, "mean_absolute_difference_in_changes_between_members_as_percent_of_their_mean_size": 67.1}, "LDA against r²SCAN+rVV10": {"on_each_member's_sign": {"agree": 4, "disagree": 0}, "on_each_pair's_order": {"agree": 5, "disagree": 1}, "mean_difference": -15.5, "mean_absolute_difference_as_percent_of_the_mean_size": 17.4, "mean_absolute_difference_in_changes_between_members_as_percent_of_their_mean_size": 45.5}, "HSE06 against r²SCAN+rVV10": {"on_each_member's_sign": {"agree": 4, "disagree": 0}, "on_each_pair's_order": {"agree": 4, "disagree": 2}, "mean_difference": -36.6, "mean_absolute_difference_as_percent_of_the_mean_size": 41.0, "mean_absolute_difference_in_changes_between_members_as_percent_of_their_mean_size": 105.6}}}, {"quantity": "the α-PbO₂-type phase's energy over the rutile one's, in meV per formula unit", "methods_and_checks": ["DFT in VASP at 0 K, in small ordered cells, from structures that the learned potential PET-MAD proposed. Each functional has its own relaxations, but for HSE06, which is on the r²SCAN+rVV10 structures. Of the checks against measurements that bear on such cells, r²SCAN+rVV10 passed none and missed 1, as the members' records say. A doped cell is one arrangement in one shape of cell, either of which can decide the sign of a change. Every method here puts undoped anatase, brookite and α-PbO₂-type TiO₂ below rutile, though all three are measured to lie above it."], "members": [{"member": "1 O vacancy", "note": "From some starts the learned potential relaxed the rutile cell into another structure, which it put about 14 meV per formula unit lower, so that cell is probably only metastable. The α-PbO₂-type cell ends in another form in r²SCAN+rVV10 than in PBEsol and the LDA, so their values are for different structures, in which some distances differ by about 0.5 Å or more, even at one volume. The α-PbO₂-type cell is partly rebuilt, since in r²SCAN+rVV10 its framework has 7 bonds that the ideal phase lacks. The α-PbO₂-type cell is partly rebuilt, since in PBEsol and the LDA its framework has 6 bonds that the ideal phase lacks. The α-PbO₂-type cell is at the edge of what counts as that phase, since in r²SCAN+rVV10, PBEsol and the LDA its bonds or its shape have changed by more than the search itself allowed.", "r²SCAN+rVV10": -145.0, "PBEsol": -85.5, "LDA": -141.5, "HSE06": -54.8}, {"member": "2 F for O", "note": "The α-PbO₂-type cell ends in a different form in each functional, so their values are for different structures, in which some distances differ by about 1.4 Å or more, even at one volume. From one start the LDA relaxed the α-PbO₂-type cell into another structure, 37 meV per formula unit lower. The α-PbO₂-type cell is partly rebuilt, since in r²SCAN+rVV10 its framework has 6 bonds that the ideal phase lacks. The α-PbO₂-type cell is partly rebuilt, since in PBEsol its framework has 3 bonds that the ideal phase lacks. The α-PbO₂-type cell is partly rebuilt, since in the LDA its framework has 2 bonds that the ideal phase lacks. The functionals end in different forms of the α-PbO₂-type cell, whose framework's bonds number 53 in r²SCAN+rVV10, 47 in PBEsol and 50 in the LDA. HSE06's energy for the α-PbO₂-type cell isn't for the form that r²SCAN+rVV10 kept, but for another of that functional's relaxed forms, which HSE06 puts 38 meV per formula unit lower. ", "r²SCAN+rVV10": -41.9, "PBEsol": -1.6, "HSE06": 14.7}, {"member": "2 Ta for Ti", "note": "As the cell repeats, its added Ta and Sr atoms form an endless network of sites under 4.7 Å apart, with the arrangement that is lowest in r²SCAN+rVV10 and the LDA. As the cell repeats, its added Ta and Sr atoms form endless rows of sites under 4.7 Å apart, with the arrangement that is lowest in PBEsol. The rutile cell ends in another form in PBEsol than in r²SCAN+rVV10 and the LDA, so their values are for different structures, in which some distances differ by about 2.0 Å or more, even at one volume. The α-PbO₂-type cell is partly rebuilt, since its framework has 4 bonds that the ideal phase lacks. HSE06's energy for the rutile cell isn't for the form that r²SCAN+rVV10 kept, but for another of that functional's relaxed forms, which HSE06 puts 18 meV per formula unit lower.", "r²SCAN+rVV10": -132.4, "PBEsol": -93.7, "LDA": -157.7, "HSE06": -53.2}]}]}